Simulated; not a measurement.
{"formula": "LiGaS2", "space_group": "Pna2_1", "property": "an insulator's gap by self-consistent GW, the same whatever the starting functional", "method": {"name": "QSGW, starting from the crystal as relaxed in r²SCAN", "program": "VASP 6.6.1; our DFT code", "as_run": ["QSGW, by VASP on top of our DFT code's G₀W₀, on the structure that r²SCAN relaxed in our DFT code, without spin–orbit coupling or phonons. Starting from HSE06, the levels and orbitals are iterated in both G and the screening."], "by_quantity": ["band gap, least direct gap: QSGW"], "in_general": "Quasiparticle self-consistent GW iterates the levels and orbitals until they reproduce themselves, so it doesn't depend on the starting functional. Its screening lacks the attraction between electrons and holes and is too weak, so its gaps were 0.55 eV wider than measured ones on average over 154 crystals (Großmann and colleagues, 2025). Spin–orbit coupling and phonons, which both narrow gaps, are left out. Our DFT code calculates the first step and VASP the further cycles. Our own scripts extrapolate the first step in plane waves and k-points, add the cycles' change, corrected for their coarse mesh, and interpolate onto denser bands."}, "notes": ["QSGW, by VASP on top of our DFT code's G₀W₀, on the structure that r²SCAN relaxed in our DFT code, without spin–orbit coupling or phonons. Starting from HSE06, the levels and orbitals are iterated in both G and the screening."], "structure": {"cell": {"a": 6.532, "b": 7.87, "c": 6.244}, "sites": [["Li", "4a", 0.0854, 0.1224, 0], ["Ga", "4a", 0.0734, 0.626, 0.0037], ["S", "4a", 0.0663, 0.6163, 0.3699], ["S", "4a", 0.0944, 0.1363, 0.3892]], "relaxed_in": "r²SCAN", "starting_structure": "a measured one from the Crystallography Open Database"}, "values": {"band_gap_by_QSGW_in_eV": 5.51, "least_direct_gap_by_QSGW_in_eV": 5.51}, "notes_on_the_results": {"notes": ["Band gap by QSGW: 5.51 eV, direct, at Γ.", "Between the two edge states HSE06 gives a gap of 4.25 eV, one step of GW from it gives 5.11 and QSGW gives 5.51."], "on_the_method": {"caveats": ["The numerical error is about ±0.10 eV, its largest part from the cycles' k-mesh."], "uncertainty_of_the_calculation": {"band gap": "0.1 eV"}}}, "run_times": {"this_calculation": ["Our DFT code, G₀W₀@HSE06 quasiparticle energies with their ground state (16 atoms, 8 k-points, 785 bands, 100 eV screening cutoff): 67 s on 4 vCPUs (AMD EPYC).", "Our DFT code, G₀W₀@HSE06 quasiparticle energies with their ground state (16 atoms, 16 k-points, 785 bands, 100 eV screening cutoff): 1.9 min on 16 vCPUs (Intel Xeon).", "Our DFT code, G₀W₀@r²SCAN quasiparticle energies with their ground state, 3 runs (16 atoms, 2 k-points): from 7 s (785 bands, 100 eV screening cutoff) to 33 s (1,617 bands, 165 eV screening cutoff) on 4 vCPUs (AMD EPYC), summing to 58 s.", "Our DFT code, G₀W₀@r²SCAN quasiparticle energies with their ground state (16 atoms, 2 k-points, 3,128 bands, 260 eV screening cutoff): 47 s on 16 vCPUs (AMD EPYC).", "Our DFT code, r²SCAN single point with band energies (16 atoms, 36 k-points, bands at 2 k-points): 7 s on 4 vCPUs (AMD EPYC)."]}}